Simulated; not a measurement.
{"material": "amorphous Al₄₇Y₂₇Si₂₆ oxynitride with 31% N", "family": "silicate glasses and oxynitrides", "design": {"base": "Al", "second": "Y", "second_percent": 27, "third": "Si", "third_percent": 26, "fourth": null, "fourth_percent": 0, "nitrogen": 31}, "nominal_atomic_percent": {"Al": 19.49, "N": 18.14, "O": 40.38, "Si": 10.78, "Y": 11.2}, "method": "One cell of this glass, which learned potentials quenched from the melt and DFT then relaxed. One cell's values scatter about the glass's. Springs kept the hot anions from pairing. So fast a quench leaves more disorder than a real glass has, and the composition may really crystallise or unmix. VASP then calculated the cells in r²SCAN+rVV10 at one k-point, without spin. A cell counts as relaxed if no force is over 0.15 eV/Å. A learned potential proposes how the ions follow a strain or a field, and directions in which it slides are pinned. That can leave one cell's modulus a fifth too high. The moduli are Voigt's averages, an upper bound. Neighbours are counted within 1.32 times the cation's usual distance to its three nearest anions, and their means are over the cations. The mean bond length averages each kind of bond's median. The formation energy is from the elements' crystals and molecules, whose runs had their own cutoff and k-meshes, with no correction. The electrons' responses are plain r²SCAN's. The spectrum is of independent electrons on a finer mesh, with the empty bands raised by HSE06's shift. Tauc's line is fitted where α is 30,000 to 200,000 per cm, and no gap is given where it ends well below the cells' lowest transitions. The index is at 633 nm, from ε∞ in a finite field, with that spectrum's dispersion.", "check_against_measurements": {"summary": "Against measurements on dense films and bulk glasses of oxides and oxynitrides, this method's mean error, and its root-mean-square error in a change, were: density 1% low and 5% (45 cases); Young's modulus 18% low and 21% (29 cases); index 1% high and 3% (34 cases); dielectric constant κ 3% low and 37% (76 cases); Tauc gap 13% low and 23% (31 cases, and 1 with no value). Over amorphous materials of all sorts, they were 1% high and 2% for 50 bond lengths, and 1% high and 13% for 53 coordination numbers. No formation energy or thermal conductivity was compared.", "properties": {"density": {"bar": "met", "least_change_taken_as_resolved": "12%"}, "Young's modulus": {"bar": "missed, with an error in a change of 21% (23% among films), against a bar of 11% and 64% for predicting no change", "least_change_taken_as_resolved": "26%"}, "refractive index": {"bar": "missed, with an error in a change of 4.1% among films, against a bar of 3.5% and 19% for predicting no change", "least_change_taken_as_resolved": "7%"}, "dielectric constant κ": {"bar": "missed, with an error in a change of 37% (45% among films), against a bar of 15% and 90% for predicting no change", "least_change_taken_as_resolved": "45%"}, "Tauc gap": {"bar": "missed, with an error in a change of 23%, against a bar of 9% and 39% for predicting no change", "least_change_taken_as_resolved": "26%"}, "mean bond length": {"bar": "missed, with an error in a change of 2.7% among films, against a bar of 2% and 22% for predicting no change", "least_change_taken_as_resolved": "4%"}, "mean coordination number": {"bar": "missed, with an error in a change of 13% (15% among films), against a bar of 10% and 69% for predicting no change", "least_change_taken_as_resolved": "17%"}}}, "atoms_in_the_cell": {"Al": 19, "N": 18, "O": 40, "Si": 11, "Y": 11}, "density_g_per_cm3": 3.699, "youngs_modulus_gpa": 127.829, "mean_coordination": 4.854, "mean_bond_length_angstrom": 1.987, "formation_energy_ev_per_atom": -2.704, "static_dielectric_constant": 12.098, "refractive_index": 1.886, "tauc_gap_ev": 4.618, "bulk_modulus_gpa": 100.307, "shear_modulus_gpa": 49.638, "electronic_dielectric_constant": 3.462, "hse06_gap_between_levels_at_gamma_ev": 4.372, "failures": [], "structure_from_the_learned_potential": {"cubic_cell_side_angstrom": 10.676, "positions_angstrom": {"Al": [[10.07, 2.447, 3.326], [4.716, 9.549, 7.083], [7.662, 10.527, 7.228], [0.689, 7.645, 3.47], [0.298, 0.821, 0.403], [3.999, 3.76, 3.988], [7.085, 7.854, 8.468], [7.948, 3.965, 2.582], [1.358, 4.617, 8.997], [1.806, 9.186, 6.035], [1.816, 1.822, 5.127], [10.271, 0.61, 6.122], [5.0, 6.34, 7.565], [6.341, 8.317, 5.559], [7.923, 10.287, 10.352], [1.374, 1.426, 8.153], [10.048, 3.822, 0.435], [6.678, 4.73, 5.215], [1.389, 8.903, 9.195]], "N": [[5.995, 4.832, 7.017], [7.925, 0.599, 8.877], [4.975, 7.735, 4.439], [1.092, 6.96, 1.75], [3.617, 6.015, 0.838], [0.628, 5.682, 7.561], [5.451, 6.555, 9.491], [0.001, 2.198, 5.103], [3.475, 6.22, 6.408], [9.879, 2.136, 10.381], [5.512, 0.531, 3.168], [3.552, 5.54, 3.682], [2.097, 7.954, 4.603], [8.252, 3.363, 8.435], [3.637, 2.951, 2.333], [1.513, 0.056, 9.486], [5.679, 7.976, 7.242], [3.006, 5.444, 8.778]], "O": [[8.16, 8.897, 7.471], [7.835, 7.624, 4.988], [2.56, 8.198, 10.291], [0.038, 9.499, 6.169], [10.505, 8.182, 9.352], [3.262, 1.695, 8.591], [10.493, 9.102, 3.021], [7.083, 8.785, 9.99], [7.987, 3.712, 5.884], [1.157, 2.936, 2.915], [9.161, 5.278, 0.019], [10.19, 0.949, 2.272], [10.194, 1.526, 7.786], [6.015, 8.812, 1.879], [7.571, 5.387, 3.778], [9.696, 3.93, 2.184], [1.382, 3.194, 7.966], [2.404, 0.828, 3.735], [1.878, 8.107, 7.603], [8.506, 0.632, 5.927], [6.169, 10.188, 6.15], [6.781, 4.03, 1.3], [4.888, 3.932, 9.949], [8.198, 6.51, 8.445], [1.86, 1.154, 1.115], [10.087, 6.586, 4.211], [1.022, 4.34, 0.01], [5.707, 3.578, 4.347], [6.016, 2.211, 6.984], [3.479, 9.805, 5.917], [1.589, 0.72, 6.523], [4.23, 0.41, 0.155], [3.559, 8.365, 1.899], [4.09, 9.881, 8.685], [6.917, 0.427, 0.886], [8.048, 10.145, 3.044], [9.468, 9.901, 0.678], [8.208, 2.472, 3.46], [3.139, 2.987, 5.391], [8.334, 7.232, 2.238]], "Si": [[4.227, 5.47, 10.019], [2.334, 1.881, 2.451], [3.272, 0.388, 9.539], [2.196, 6.392, 7.495], [9.518, 10.154, 2.364], [6.58, 10.288, 2.286], [8.543, 6.824, 3.769], [2.561, 7.395, 1.041], [8.985, 1.888, 8.961], [7.052, 3.437, 7.249], [3.465, 6.85, 4.803]], "Y": [[5.287, 6.678, 2.499], [3.861, 9.705, 3.674], [3.975, 3.406, 7.433], [2.017, 4.796, 2.026], [7.234, 4.99, 9.783], [5.326, 2.251, 1.054], [9.865, 7.597, 7.306], [9.768, 7.284, 0.545], [4.918, 8.79, 10.572], [6.764, 1.493, 4.784], [10.16, 3.724, 6.716]]}}, "structure_relaxed_by_dft": {"cubic_cell_side_angstrom": 10.651, "positions_angstrom": {"Al": [[10.045, 2.448, 3.323], [4.702, 9.532, 7.073], [7.633, 10.507, 7.203], [0.696, 7.628, 3.468], [0.286, 0.797, 0.396], [3.983, 3.754, 3.972], [7.069, 7.828, 8.452], [7.937, 3.983, 2.582], [1.344, 4.608, 8.965], [1.802, 9.182, 6.013], [1.815, 1.814, 5.103], [10.244, 0.611, 6.102], [4.982, 6.326, 7.558], [6.337, 8.3, 5.556], [7.926, 10.251, 10.326], [1.37, 1.417, 8.127], [10.018, 3.809, 0.429], [6.654, 4.745, 5.217], [1.38, 8.876, 9.166]], "N": [[5.984, 4.823, 7.021], [7.898, 0.593, 8.852], [4.985, 7.673, 4.438], [1.076, 6.95, 1.743], [3.603, 5.992, 0.841], [0.621, 5.671, 7.527], [5.433, 6.55, 9.476], [10.648, 2.2, 5.091], [3.472, 6.189, 6.397], [9.852, 2.122, 10.363], [5.503, 0.555, 3.152], [3.515, 5.522, 3.67], [2.102, 7.934, 4.601], [8.236, 3.35, 8.416], [3.633, 2.938, 2.32], [1.502, 0.051, 9.459], [5.656, 7.961, 7.234], [2.988, 5.436, 8.762]], "O": [[8.126, 8.879, 7.45], [7.846, 7.624, 4.993], [2.548, 8.172, 10.262], [0.031, 9.475, 6.146], [10.466, 8.171, 9.31], [3.251, 1.689, 8.578], [10.482, 9.092, 3.045], [7.104, 8.733, 9.99], [7.956, 3.698, 5.861], [1.162, 2.916, 2.921], [9.122, 5.255, 0.015], [10.17, 0.957, 2.283], [10.174, 1.51, 7.77], [6.001, 8.786, 1.89], [7.573, 5.388, 3.787], [9.69, 3.937, 2.185], [1.382, 3.183, 7.941], [2.401, 0.804, 3.72], [1.881, 8.095, 7.578], [8.484, 0.644, 5.913], [6.151, 10.162, 6.122], [6.744, 4.082, 1.32], [4.876, 3.92, 9.917], [8.184, 6.486, 8.412], [1.844, 1.138, 1.105], [10.08, 6.563, 4.225], [1.008, 4.337, 10.651], [5.692, 3.609, 4.324], [5.992, 2.199, 6.973], [3.475, 9.788, 5.902], [1.576, 0.709, 6.495], [4.219, 0.405, 0.175], [3.55, 8.344, 1.898], [4.083, 9.861, 8.677], [6.916, 0.414, 0.877], [8.034, 10.114, 3.042], [9.48, 9.895, 0.679], [8.187, 2.477, 3.435], [3.14, 2.971, 5.372], [8.338, 7.227, 2.234]], "Si": [[4.209, 5.461, 9.999], [2.336, 1.862, 2.438], [3.254, 0.387, 9.534], [2.188, 6.381, 7.47], [9.51, 10.136, 2.375], [6.568, 10.268, 2.284], [8.539, 6.817, 3.769], [2.552, 7.372, 1.039], [8.962, 1.875, 8.943], [7.032, 3.423, 7.238], [3.461, 6.826, 4.795]], "Y": [[5.282, 6.622, 2.479], [3.876, 9.675, 3.665], [3.955, 3.405, 7.42], [1.986, 4.78, 2.025], [7.2, 4.981, 9.751], [5.33, 2.249, 1.058], [9.826, 7.584, 7.244], [9.732, 7.262, 0.507], [4.919, 8.772, 10.554], [6.752, 1.514, 4.775], [10.13, 3.716, 6.694]]}}, "run_times": ["melt and quench on the learned potential PET-MAD-S 1.6 (with VASP's single points, to correct its pressure), 6 runs (99 to 101 atoms): 5,257 to 8,368 s each on 4 vCPUs (AMD EPYC).", "r²SCAN+rVV10 relaxation in VASP, 6 runs (99 to 101 atoms): 217 to 813 s each on 16 vCPUs (AMD EPYC, Intel Xeon).", "r²SCAN response to a field in VASP, 4 runs (99 to 101 atoms): 1,253 to 1,791 s each on 16 vCPUs (AMD EPYC).", "r²SCAN+rVV10 force constants in VASP, 4 runs (99 to 101 atoms): 368 to 793 s each on 16 vCPUs (AMD EPYC, Intel Xeon).", "r²SCAN+rVV10 elastic constants in VASP, 6 runs (99 to 101 atoms): 561 to 1,410 s each on 16 vCPUs (AMD EPYC, Intel Xeon).", "HSE06 levels in VASP, 4 runs (99 to 101 atoms): 121 to 255 s each on 16 vCPUs (AMD EPYC, Intel Xeon).", "r²SCAN optical spectrum in VASP, 4 runs (99 to 101 atoms): 521 to 1,066 s each on 16 vCPUs (AMD EPYC, Intel Xeon)."]}